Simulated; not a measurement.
{"formula": "In10SnS14", "space_group": "Pm", "property": "elastic stiffness", "method": {"name": "r²SCAN, from the stresses under small strains with the atoms relaxed, at 0 K", "program": "dft", "known_error": "In our tests of r²SCAN on semiconductors and insulators without moments, the bulk modulus was typically 6% from the measured one (167 crystals), and the shear modulus 4%, mostly too high (57)."}, "notes": ["The values leave out spin–orbit coupling.", "The remaining notes are on the crystal's structure and ground state.", "The gap in r²SCAN is typically 20 to 30% too narrow, by our tests."], "caution": "Some of these results are doubtful; see the notes after them.", "values": {"bulk_modulus_GPa": null, "shear_modulus_GPa": null, "young_modulus_GPa": null, "poisson_ratio": null, "elastically_stable": null, "elastic_constants_GPa": null, "density_g_per_cm3": 4.78}, "measured": ["Measured on In5Sn0.5S7 (alloy, monoclinic): density 4.88 g/cm³ (X-ray)."], "structure": {"cell": {"a": 9.095, "b": 3.908, "c": 17.085, "beta": 101}, "sites": [["In", "1a", 0, 0, 0], ["In", "1a", -0.016, 0, 0.4886], ["In", "1a", 0.2064, 0, 0.9001], ["In", "1a", 0.3792, 0, 0.1496], ["In", "1a", 0.6779, 0, 0.6202], ["In", "1b", 0.0388, 0.5, 0.6953], ["In", "1b", 0.0978, 0.5, 0.238], ["In", "1b", 0.3504, 0.5, 0.5504], ["In", "1b", 0.6566, 0.5, 0.0471], ["In", "1b", 0.8253, 0.5, 0.2904], ["Sn", "1a", 0.6437, 0, 0.8233], ["S", "1a", 0.1682, 0, 0.6263], ["S", "1a", 0.2742, 0, 0.277], ["S", "1a", 0.4556, 0, 0.0052], ["S", "1a", 0.4779, 0, 0.4972], ["S", "1a", 0.7612, 0, 0.3713], ["S", "1a", 0.8379, 0, 0.1011], ["S", "1a", 0.8843, 0, 0.7513], ["S", "1b", 0.1238, 0.5, 0.4402], ["S", "1b", 0.1702, 0.5, 0.0963], ["S", "1b", 0.2582, 0.5, 0.8172], ["S", "1b", 0.5413, 0.5, 0.6838], ["S", "1b", 0.5716, 0.5, 0.1855], ["S", "1b", 0.7851, 0.5, 0.9212], ["S", "1b", 0.8375, 0.5, 0.5658]], "relaxed_in": "r²SCAN", "starting_structure": "a calculated one from the Materials Project"}, "ground_state": {"method": "r²SCAN", "program": "dft", "energy_above_hull_meV_per_atom": 25, "magnetic_order": "none"}, "notes_on_the_results": {"notes": ["A strain of about 1% moves atoms by up to 0.18 Å, too far for the stresses to be taken as linear in it, so there are no reliable elastic constants. The crystal is very soft along that motion, or unstable. Atoms of the site In1, counting that element's sites in the structure's order, move furthest, one of them roughly along b, under the strain ε₂ = +1%, ε₄ = −1.5% (x along a and y in the plane of a and b).", "A linear fit to the stresses all the same gives, in GPa, C₁₁ = 77.1, C₁₂ = 18.1, C₁₃ = 22.7, C₂₂ = 86.4, C₂₃ = 26.5, C₃₃ = 61.2, C₄₄ = 22.4, C₅₅ = 19.9, C₆₆ = 10.7, C₁₅ = −1.6, C₂₅ = 2.0, C₃₅ = 5.0, C₄₆ = −0.9 (atoms relaxed under strains of about 1%, x along a and y in the plane of a and b). Hill's mean of those gives a bulk modulus of 39.6 GPa and a shear modulus of 19.7 GPa. These numbers may be far off, and don't count as results.", "The remaining notes are on the crystal's structure and ground state.", "The crystal's relaxation moved far from the starting structure."]}, "run_times": {"this_property": ["r²SCAN relaxation in a fixed cell for the elastic constants, 4 runs (25 atoms, 36 k-points): from 64 s (8 steps) to 91 s (9 steps) on 16 vCPUs (AMD EPYC), summing to 5.3 min.", "r²SCAN relaxation in a fixed cell for the elastic constants (25 atoms, 36 k-points, 7 steps): 5 s on one H100 GPU.", "r²SCAN relaxation in a fixed cell for the elastic constants, 3 runs (25 atoms, 36 k-points): from 4.5 min (8 steps) to 8.7 min (9 steps) on 4 vCPUs (Intel Xeon), summing to 19 min.", "Together these used 2.7 vCPU-hours and 5 s of an H100."]}}